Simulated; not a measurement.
{"formula": "Sc3Zn11", "space_group": "Immm", "property": "relaxed structure and formation energy", "method": {"name": "r²SCAN", "program": "dft", "known_error": "On alloys and other crystals with few anions or none in our tests, it missed measured formation enthalpies by 0.05 eV per atom and volumes by 1.5% on average. Its competing phases and elements may have used any of our builds. Put on one zero, their energies agreed within 0.13 meV per atom in nine of ten, but about one magnetic run in fifty ended in another state."}, "notes": ["A learned potential took the relaxation's first steps, and DFT finished it. No distortion of lower symmetry was looked for, except any that an order of spins or orbitals brings, so the crystal may be unstable against one.", "The hull is built from a list of measured and predicted phases of these elements, in the same method. Most of those were relaxed by a learned potential and then loosely by DFT, which in a few left the potential's cell as it was.", "In our tests the cohesive energies of 22 transition metals missed by 0.4 eV per atom on average, and a compound carries its elements' errors in proportion.", "The states at the Fermi level are averaged over about 0.1 eV.", "A label such as Sc1 counts that element's sites, in the structure's order.", "The formation energy is relative to hcp Sc (ferromagnetic in r²SCAN, unlike the real metal; the moments lower that metal by about 40 meV per Sc atom) and hcp Zn.", "Our list of phases has no other structure of this formula, so none was compared."], "structure": {"cell": {"a": 4.179, "b": 8.883, "c": 12.063}, "sites": [["Sc", "2a", 0, 0, 0], ["Sc", "4i", 0, 0, 0.29], ["Zn", "2d", 0.5, 0, 0.5], ["Zn", "4h", 0, 0.1763, 0.5], ["Zn", "8l", 0, 0.2802, 0.1379], ["Zn", "8l", 0, 0.3638, 0.3437]], "relaxed_in": "r²SCAN", "before_relaxation": {"source": "a calculated one from the Open Quantum Materials Database", "space_group": "Immm", "cell": {"a": 4.205, "b": 9.004, "c": 12.109}, "sites": [["Sc", "2a", 0, 0, 0], ["Sc", "4i", 0, 0, 0.2912], ["Zn", "2d", 0.5, 0, 0.5], ["Zn", "4h", 0, 0.1776, 0.5], ["Zn", "8l", 0, 0.2795, 0.138], ["Zn", "8l", 0, 0.3651, 0.3432]]}}, "values": {"formation_energy_eV_per_atom": -0.314, "energy_above_hull_meV_per_atom": 11, "cohesive_energy_eV_per_atom": 2.33, "band_gap_eV": 0.0, "states_at_fermi_level_per_eV_per_atom": 0.48, "unenhanced_sommerfeld_coefficient_mJ_per_K2_per_mol_of_atoms": 1.14, "density_g_per_cm3": 6.33, "volume_Å3_per_atom": 15.99, "magnetic_order": "none", "dimensions_of_bonding": 3, "is_polar": false, "nearest_neighbours_Å": {"Zn–Zn": 2.42, "Sc–Zn": 2.9}, "neighbours": {"Sc1": "12 Zn (4 at 2.99 and 8 at 3.06 Å) and 2 Sc at 3.50 Å", "Sc2": "16 Zn at 2.90 to 3.30 Å and 1 Sc at 3.50 Å", "Zn1": "8 Zn (4 at 2.57 and 4 at 2.61 Å) and 4 Sc at 3.28 Å", "Zn2": "9 Zn (8 at 2.52 to 2.70 and 1 at 3.13 Å) and 2 Sc at 2.98 Å", "Zn3": "6 Zn at 2.46 to 2.70 Å and 4 Sc (3 at 2.99 and 1 at 3.09 Å)", "Zn4": "5 Zn at 2.42 to 2.59 Å and 5 Sc (2 at 2.90, 2 at 3.06 and 1 at 3.30 Å)"}, "lowest_mixture_of_other_formulas": [{"formula": "ScZn3", "space_group": "Pnma", "share_of_atoms": 0.643, "formation_energy_eV_per_atom": -0.359, "structure_is_by_analogy": true}, {"formula": "Sc3Zn17", "space_group": "Im-3", "share_of_atoms": 0.357, "formation_energy_eV_per_atom": -0.263, "structure_is_from": "the Materials Project"}], "energy_above_that_mixture_meV_per_atom": 11}, "notes_on_the_results": {"notes": ["The relaxed crystal is itself among the listed phases, one built by analogy with a form of Y₃Zn₁₁.", "No lower state came from starting with parallel or opposed spins."]}, "run_times": {"relaxation_and_ground_state": ["The learned potential PET-MAD, first guess at the structure, which DFT may not use (14 atoms): 9 s on 4 vCPUs (AMD EPYC).", "r²SCAN single point, 8 runs (14 atoms): from 9 s (135 k-points, light settings) to 22 s (135 k-points, spin-polarised, light settings) on 4 vCPUs (AMD EPYC), summing to 2.2 min.", "r²SCAN single point, 4 runs: from 13 s (14 atoms, 400 k-points) to 25 s (28 atoms, 80 k-points, spin-polarised, light settings) on 16 vCPUs (AMD EPYC), summing to 84 s.", "r²SCAN relaxation, 2 runs (14 atoms): 13 s (160 k-points, 6 steps) and 17 s (400 k-points, 4 steps) on 16 vCPUs (AMD EPYC).", "r²SCAN single point with band energies (14 atoms, 288 k-points, bands at 193 k-points): 17 s on 16 vCPUs (AMD EPYC).", "Together these used 44 vCPU-minutes."]}}